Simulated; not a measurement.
{"formula": "ZnSiP", "space_group": "C2/m", "property": "band gap", "method": {"name": "HSE06, without phonons or spin–orbit coupling, but for the values that name the coupling", "program": "dft", "known_error": "In our tests on 27 semiconductors to which it gave under 1 eV, HSE06 missed the measured gap by 0.2 eV on average."}, "notes": ["HSE06's band edges were sought on its k-mesh, at points where the ground state's bands lie at or near their edges, and where its own levels pointed to a narrower gap. So a place that symmetry doesn't fix is usually taken from those bands, and is only rough.", "The change that spin–orbit coupling makes to the gap is from HSE06 made self-consistent with it.", "Coordinates of k are in the reciprocal axes of the conventional cell."], "structure": {"cell": {"a": 6.854, "b": 3.959, "c": 8.396, "beta": 92.2}, "sites": [["Zn", "4i", 0.2197, 0, 0.3717], ["Si", "4i", 0.1636, 0, 0.9537], ["P", "4i", 0.1156, 0, 0.6831]], "relaxed_in": "r²SCAN", "starting_structure": "a calculated one from the Alexandria database"}, "values": {"band_gap_eV": 0.61, "gap_type": "indirect", "valence_top_at": "zone-boundary point k = (0, 0, 0.5)", "conduction_bottom_at": "near k = (0.88, 0, 0.07)", "least_direct_gap_eV": 0.67, "least_direct_gap_at": "zone-boundary point k = (0, 0, 0.5)", "band_gap_with_spin_orbit_eV": 0.61, "least_direct_gap_with_spin_orbit_eV": 0.67}, "ground_state": {"method": "r²SCAN", "program": "dft", "energy_above_hull_meV_per_atom": 91, "band_gap_eV": 0.19, "magnetic_order": "none"}, "run_times": {"this_property": ["HSE06 single point with band energies, 2 runs (6 atoms, 144 k-points, bands at 5 k-points): 12 s each on 16 vCPUs (AMD EPYC).", "r²SCAN+SOC single point with band energies (6 atoms, 120 k-points, with a search for the band edges over many further k-points): 9 s on 16 vCPUs (AMD EPYC).", "HSE06+SOC single point with band energies, 2 runs (6 atoms, 144 k-points): 59 s (bands at 2 k-points) and 68 s (bands at 5 k-points) on 16 vCPUs (AMD EPYC).", "Together these used 43 vCPU-minutes."]}}